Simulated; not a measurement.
{"film": "amorphous In–Ga–Zn oxide (In:Ga:Zn = 3:1:2)", "defect": "an added H₂ molecule", "series": "H₂ molecules in amorphous In–Ga–Zn oxide (In:Ga:Zn = 3:1:2), from site to site", "method": "Plane-wave PAW DFT in our DFT code, at the one k-point (¼, ¼, ¼) and at the film's own fixed lattice. r²SCAN found the structures, with the middle of a smooth cutoff at 330 eV in the searches and then at 540 eV. HSE06, DD-PBE0 and HISS are single points at those structures, at 510 eV. DD-PBE0 has 1/ε∞ = 0.26 of exact exchange, by the film's calculated ε∞, and HISS is a double range-separated hybrid. An even number of electrons was relaxed without spin, and then tested for a lower magnetic state in r²SCAN, but in the hybrids only at saddles with a narrow gap. \"HSE06, relaxed\" is no single point, but has each structure converged again in HSE06. At each charge DFT relaxed starting structures about the site, and for a full shell that stayed there a learned potential proposed more. The lowest form at the site was taken, which needn't be the lowest in the cell. Where hops were searched, it then settled, step by step, into any lower minimum that it reaches with its electrons kept, either over less than 0.2 eV or, if that minimum is no hop away, by a way no higher than its lowest hop. Values are for the settled form unless they say otherwise. Only intact H₂ was searched, and a split pair may lie lower. Its turning is treated as a harmonic vibration, which is crude in a wide void. A formation energy has the Fermi level at the conduction edge, counts O from ½O₂ and H from ½H₂ at rest, and has Kumagai and Oba's correction for a charge's images. A level (q/q′) is the Fermi level at which those charges tie. Levels are counted from the same method's conduction edge in the perfect cell, with its atoms at rest, so a negative one is in the gap and a positive one in the band. That edge is at Γ, from a 2×2×2 mesh. Electrons that spread over more than a quarter of the atoms are the band's, and give no value. Atoms' shares and charges, lengths and harmonic wavenumbers are r²SCAN's. A free energy adds the ideal gas and three modes for each atom that comes or goes, and no other change in the film's vibrations or edges. To see whether the glass itself had relaxed, each full shell's form was undone, with any missing O put back in the best of up to 25 holes. A form one hop away wasn't, and may include such a gain. It's the end of one of the lowest few hops, and others may end lower. In, Ga and Zn count as bonded to O within 2.65, 2.35 and 2.5 Å, and to H within 2.45, 2.2 and 2.25. A bond to O is broken or made if it passes that by 0.15 Å on both sides. Coordinates are in Å from the O, the vacant site, the H or the middle of two H.", "film's_making": "The film is modelled by 7 cubic, periodic and stoichiometric cells of 168 atoms, with no surface and no hydrogen of their own. A learned potential cooled each from a melt, at 10 K/ps from 1,900 to 700 K, at no pressure. 1 more of this film's cells was dropped for beginning to crystallise. r²SCAN relaxed the cells to zero pressure, though a cube keeps a shear stress of about 1 GPa, and aged them: it put a vacancy (neutral, and +2) or a proton at each O, or a hydride beside each metal atom, relaxed, undid that and relaxed again, and kept any form that was over 0.04 eV lower with no O–O or metal–metal bond. A wider search can still find lower ones. A sputtered or ALD film isn't made so, and its structure may differ.", "known_errors": "At 34 sites r²SCAN's search was repeated with twice the effort and another seed. Of their 60 forms, 49 kept their energy within 0.05 eV. Seven came out lower, by up to 0.4 eV (about 30% of r²SCAN's gap), and four higher, by up to 0.75. Forms in five compositions were relaxed again in cells eight times as large, in r²SCAN at the lower cutoff and with no new search. Some bare vacancies then gave their electrons to the band, and fell by 0.4 to 1.5 eV (30% of r²SCAN's gap or more), so the small cell can hold forms that a film wouldn't. They were all three neutral ones whose filled level lay within 0.3 eV of the conduction edge, three of 13 from there to 0.7, and seven of nine at +1 within 0.6, but none of 13 deeper forms. With electrons kept at the defect, 39 levels moved by 0.05 eV (root mean square; 4% of that gap), and 81 formation energies by 0.06, but 20 others, in which more than five atoms move over 0.5 Å, by 0.18 (15%). At the same structures, 16 r²SCAN levels differed in VASP by 0.04 eV, and 40 formation energies by 0.07 (root mean squares; 3 and 5% of the gap). From each method's conduction edge, 29 levels lay on average 0.57 eV higher in r²SCAN than in the RPA with G₀W₀'s edge, and 0.40 higher in HSE06 (19 and 14% of G₀W₀'s gap). DD-PBE0's and HISS's differed from the RPA's by 2 and 5% of it (root mean squares), though their gaps are 17% wider.", "lab_check": "We found no measured energy of H₂ in such a film, so that is unchecked. In crystalline ZnO, r²SCAN's harmonic H–H stretch was 1.4% under the one that measured lines imply.", "cell": {"atoms": "In36 Ga12 Zn24 O96", "side_Å": 13.01, "film's_density_g/cm³": 6.19}, "site": "cell 5, site 86, an O that was chosen beside its cell's widest void", "cell's_gap_eV": {"r²SCAN": 1.22, "HSE06": 2.31, "DD-PBE0": 3.1, "HISS": 3.22, "HSE06, relaxed": 2.38}, "charges": [{"charge": "0", "starting_structures": "33, of which 6 went to another place or bonding", "hydrogen_is": "H₂", "hydrogen": [{"nearest_O_Å": 2.28, "other_H_Å": 0.747, "Bader_charge_e": -0.02}, {"nearest_O_Å": 2.383, "other_H_Å": 0.747, "Bader_charge_e": -0.01}], "from_the_chosen_site_Å": 2.54, "film's_change": {"furthest_move": "O by 0.09 Å"}, "atoms_within_3.5_Å_xyz": "H -0.35 0.05 0.11; H 0.35 -0.05 -0.11; O -2.16 -1.33 0.06; O 2.17 0.97 1.04; O -1.76 1.31 1.42; In 0.39 2.29 1.21; O -0.52 -0.28 -2.60; O 1.19 -1.91 1.65; O 2.18 -1.19 -1.29; In -0.88 -2.35 1.33; O 0.14 2.74 -0.83; In -1.09 1.66 -2.17; In -1.39 -1.98 -1.80; O -0.07 -3.04 -0.57; In 3.01 0.67 -0.84; Ga 2.21 -2.31 0.16; In 1.96 -0.30 2.77; O 0.40 1.24 3.18; In -3.46 0.21 0.35; Ga -1.45 0.69 3.10", "H's_wavenumbers_cm⁻¹": [4293, 637, 582, 516, 434, 361], "formation_energy_eV": {"r²SCAN": 0.31, "HSE06": 0.42, "DD-PBE0": 0.41, "HISS": 0.35, "HSE06, relaxed": 0.43}, "to_add_for_a_free_energy_eV": {"for its H, against 0.05 bar of H₂": {"100 °C": 0.63, "250 °C": 0.85, "400 °C": 1.07}}}], "note_on_the_runs": "A run of rough relaxations has up to four, with the time of all and the steps of the longest.", "run_times": ["rough r²SCAN relaxations of a search, in our DFT code, 11 runs (168 to 170 atoms): 50 to 615 s each on 8 vCPUs (AMD EPYC).", "relaxations with a learned potential, and not DFT (170 atoms): 6 s on one shared H100.", "r²SCAN relaxation and single point, in our DFT code, 2 runs (168 to 170 atoms): 215 to 299 s each on 8 vCPUs (AMD EPYC, Intel Xeon).", "single points in HSE06, DD-PBE0, HISS, with the search for lower states, in our DFT code, 2 runs (168 to 170 atoms): 47 to 55 s each on one H200.", "HSE06 relaxation and single point, in our DFT code, 2 runs (168 to 170 atoms): 23 to 25 s each on one H200.", "r²SCAN force constants by finite differences, in our DFT code (170 atoms): 494 s on 8 vCPUs (AMD EPYC).", "the molecule H₂ in each method, in our DFT code (2 atoms): 46 s on one H200.", "single points in r²SCAN, HSE06, DD-PBE0, HISS, with the search for lower states, in our DFT code (168 atoms): 123 s on one H200.", "single points in HSE06, with the search for lower states, in our DFT code (168 atoms): 37 s on one H200."]}